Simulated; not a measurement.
{"formula": "Rh2CrSn", "space_group": "P4/mmm", "property": "magnetocrystalline anisotropy and orbital moments", "method": {"name": "r²SCAN with spin–orbit coupling, in the projected form, by second variation, summed by tetrahedra", "program": "dft", "known_error": "On 20 ferromagnetic metals in our tests, given their measured structures and orders, it had the measured easy direction for 16 and the anisotropy constant within a factor of two for 10, but another order can reverse its sign. r²SCAN has no unique form for spins that can tilt. On 60 random magnets with small cells, in the DFT code but with smearing, older PAW data and coarser k-meshes, the spin–orbit part in its multicollinear form, which we trust less, differed from the projected form's by a median of 21%, and had the other sign for 6. In the projected form, second variation came within 10% of self-consistent runs for 56 of the 58 of those that had both."}, "notes": ["The anisotropy is for 0 K, and includes the dipolar energy. We haven't tested the orbital moments against measurements.", "The remaining notes are on the crystal's structure and ground state.", "r²SCAN puts the magnetic metals Cr, Fe and Co too low in energy beside many of their compounds, so one that has been made can seem unstable, most of all where that element is among its competing phases.", "r²SCAN can give a metal moments that are too large, or that the real one lacks, and can choose the wrong order."], "caution": "The crystal's structure or ground state is in some doubt; see the notes after the results.", "structure": {"cell": {"a": 4.164, "c": 3.538}, "sites": [["Rh", "2e", 0, 0.5, 0.5], ["Cr", "1a", 0, 0, 0], ["Sn", "1c", 0.5, 0.5, 0]], "relaxed_in": "r²SCAN", "starting_structure": "a calculated one from the Alexandria database"}, "values": {"anisotropy_constant_MJ_per_m3": -0.18, "anisotropy_energy_meV_per_magnetic_atom": -0.069, "easy_plane_at_right_angles_to": "c", "direction_is_clear_of_the_k_point_error": true, "orbital_moments_μB": {"spins along c": {"Cr": 0.009}, "spins along a": {"Cr": 0.016}}}, "ground_state": {"method": "r²SCAN", "program": "dft", "energy_above_hull_meV_per_atom": 69, "magnetic_order": "antiferromagnetic"}, "notes_on_the_results": {"notes": ["In the calculated order, spins are opposed in all of the Cr–Cr pairs at 3.54 Å and in all at 4.16 Å. The real crystal's pattern can be another.", "Spin–orbit coupling is added to the collinear state by second variation. In r²SCAN the spin moments within atomic spheres are Cr ±3.39 μB.", "The spins lie in the plane at right angles to c. Along c they cost 0.069 meV per magnetic atom more, so K = −0.181 MJ/m³, to within about 0.054 from the k-points and how they are summed.", "In meV per magnetic atom, the energy along a less that along c is made of −0.057 from spin–orbit coupling in second variation with smearing, +0.007 from removing the smearing and −0.019 from the dipolar fields between the atoms (without a sample's shape). Half the change in each element's spin–orbit energy is Rh −0.029, Cr −0.067, Sn +0.037. That splits what two elements cause together equally between them, and would add up to the first part if second order were exact.", "Orbital moments are means over a site's atoms, projected on orthogonalised (Löwdin) atomic orbitals, in second variation, and positive where parallel to the atom's spin.", "The dipolar part is summed over the spin density of the run without spin–orbit coupling. It leaves out each atom's field on itself, taking an atom to be all the points that lie nearest to it. With touching spheres as the atoms, it would be −0.020 meV per magnetic atom, in place of −0.019.", "In its projected form, r²SCAN sees the spin density only along the direction that is being tested, so a tilt of the spins away from that direction has no exchange field.", "The finest k-mesh has 2,744 points. The directions' energies are summed on it by tetrahedra, which have no smearing but converge more slowly with the k-mesh. The density, the spin and orbital moments and the elements' shares have a Gaussian smearing of 0.1 eV. The PAW data and the cutoff, of 528 eV, are the defaults of the DFT code.", "The remaining notes are on the crystal's structure and ground state.", "The crystal lies 69 meV per atom above another structure of this formula, one from the Materials Project in space group I4/mmm."]}, "run_times": {"this_property": ["r²SCAN single point (8 atoms, 7×7×7 k-mesh, spin-polarised): 12 s on 4 vCPUs (Intel Xeon).", "NumPy and SciPy, dipolar sum over the spin density: 2 s on 4 vCPUs (Intel Xeon).", "r²SCAN single point with force-theorem magnetic anisotropy, continued from the converged state (8 atoms, 7×7×7 k-mesh, 14×14×14 k-mesh for the non-self-consistent bands, spin-polarised): 1.8 min on 4 vCPUs (Intel Xeon).", "Together these used 8.2 vCPU-minutes."]}}